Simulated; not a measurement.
{"formula": "Mg14CoGa", "space_group": "Amm2", "property": "magnetic ground state among collinear orders", "method": {"name": "r²SCAN", "program": "dft", "known_error": "On metals of V to Ni other than oxides and halides in our tests, it told rightly whether a magnet has a net moment or is an antiferromagnet in 82 of 96, made strong magnets' net moments 14% too large on average, and gave moments to 13 of 22 that have no magnetic order. Its competing phases and elements may have used any of our builds. Put on one zero, their energies agreed within 0.13 meV per atom in nine of ten, but about one magnetic run in fifty ended in another state."}, "notes": ["The moments are spins alone, and a site's is that within a sphere whose radius is about 0.4 of its atom's shortest bond.", "r²SCAN puts the magnetic metals Cr, Fe and Co too low in energy beside many of their compounds, so one that has been made can seem unstable, most of all where that element is among its competing phases.", "Plain r²SCAN's moments in the antiferromagnetic metals that we tested were about right where the measured ones are large, but 1 to 2 μB too high where those are about 2 μB or less. Plain r²SCAN also gives moments, small or large, to many metals that have no magnetic order."], "caution": "Some of these results are doubtful; see the notes after them.", "values": {"magnetic_order": "antiferromagnetic", "kind_of_order_is_decided_in_this_method": false, "net_moment_μB_per_formula_unit": 0.0, "site_moments_μB": {"Co": [1.81, -1.81]}, "list_of_orders": [{"order": "parallel spins", "energy_meV_per_magnetic_atom": 0}, {"order": "the ground state's order (spins opposed in all of the Co–Co pairs at 6.24 Å, none at 6.28 Å and none at 9.91 Å)", "energy_meV_per_magnetic_atom": 0.7}, {"order": "spins opposed in all of the Co–Co pairs at 6.24 Å, none at 6.28 Å and all at 9.91 Å", "energy_meV_per_magnetic_atom": 5.5}, {"order": "spins opposed in none of the Co–Co pairs at 6.24 Å, none at 6.28 Å and all at 9.91 Å", "energy_meV_per_magnetic_atom": 5.7}]}, "structure": {"cell": {"a": 9.909, "b": 6.307, "c": 10.736}, "sites": [["Mg", "2a", 0, 0, 0], ["Mg", "2a", 0, 0, 0.4997], ["Mg", "4c", 0.2504, 0, 0.6697], ["Mg", "4c", 0.2558, 0, 0.1675], ["Mg", "4d", 0, 0.2489, 0.2539], ["Mg", "4e", 0.5, 0.2488, 0.2376], ["Mg", "8f", 0.2732, 0.245, 0.9245], ["Co", "2b", 0.5, 0, 0.0083], ["Ga", "2b", 0.5, 0, 0.5029]], "relaxed_in": "r²SCAN", "starting_structure": "a calculated one from the Alexandria database"}, "ground_state": {"method": "r²SCAN", "program": "dft", "energy_above_hull_meV_per_atom": 83}, "notes_on_the_results": {"notes": ["By their coarse meshes of k-points, the list's energies can be several meV off.", "The magnetic order is undecided, since the lowest states are too close to rank with confidence. One of them has a net moment of 1.5 μB per formula unit, and the values are for another. Spins are opposed in all of the Co–Co pairs at 6.23 Å and in none at 6.31 Å. The spins form alternating (001) layers, 5.4 Å apart. With its spins parallel, the net moment is 1.50 μB per formula unit, which counts the spin outside the spheres too.", "This is the lowest state found from eight collinear starts. The list's distances and energies, per Co, are from rougher runs with fewer k-points, on the structure relaxed from parallel spins. With the two compared states relaxed and with the full k-points, this state lies 1.2 meV per Co below parallel spins. The list leaves out further states, from +13.2 up."]}}